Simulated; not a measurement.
{"formula": "K3Al2(AsO4)3", "space_group": "Pna2_1", "property": "band gap", "method": {"name": "HSE06, without phonons or spin–orbit coupling, but for the values that name the coupling", "program": "dft", "known_error": "In our tests on crystals other than halides to which it gave 4 to 6 eV, HSE06 missed 14 measured band gaps by 0.4 eV on average, nearly always too narrow, and 28 edges of absorption by as much, either way."}, "values": {"band_gap_eV": 5.37, "gap_type": "direct", "valence_top_at": "Γ", "conduction_bottom_at": "Γ", "least_direct_gap_eV": 5.37, "band_gap_with_spin_orbit_eV": 5.37}, "structure": {"cell": {"a": 8.84, "b": 17.465, "c": 8.692}, "sites": [["K", "4a", 0.0091, 0.097, 0], ["K", "4a", 0.0497, 0.8548, 0.0317], ["K", "4a", 0.1788, 0.4895, 0.7235], ["Al", "4a", 0.1319, 0.3324, 0.1855], ["Al", "4a", 0.1523, 0.6605, 0.1947], ["As", "4a", 0.1559, 0.2845, 0.8404], ["As", "4a", 0.2069, 0.6864, 0.8292], ["As", "4a", 0.2356, 0.9974, 0.7555], ["O", "4a", 0.0187, 0.29, 0.7045], ["O", "4a", 0.0247, 0.6584, 0.8072], ["O", "4a", 0.0686, 0.2906, 0.0139], ["O", "4a", 0.0742, 0.0314, 0.6867], ["O", "4a", 0.1203, 0.5628, 0.2205], ["O", "4a", 0.171, 0.1269, 0.2528], ["O", "4a", 0.2115, 0.8488, 0.3091], ["O", "4a", 0.2089, 0.4216, 0.1423], ["O", "4a", 0.2176, 0.1923, 0.8339], ["O", "4a", 0.2201, 0.779, 0.7701], ["O", "4a", 0.2346, 0.6913, 0.0221], ["O", "4a", 0.233, 0.9735, 0.9398]], "relaxed_in": "r²SCAN", "starting_structure": "a measured one from the Crystallography Open Database"}, "ground_state": {"method": "r²SCAN", "program": "dft", "energy_above_hull_meV_per_atom": 9, "band_gap_eV": 4.21, "magnetic_order": "none"}, "notes_on_the_results": {"notes": ["Spin–orbit coupling doesn't change the gap in r²SCAN on this structure, and so is taken not to change HSE06's."]}, "run_times": {"this_property": ["HSE06 single point with band energies (80 atoms, 4 k-points, bands at 6 k-points): 1.8 min on 32 vCPUs (AMD EPYC).", "r²SCAN+SOC single point with band energies (80 atoms, 8 k-points, with a search for the band edges over many further k-points): 12 min on 16 vCPUs (AMD EPYC).", "Together these used 4.1 vCPU-hours.", "Of these, the runs added for a study of the band edges with spin–orbit coupling (methods run: r²SCAN+SOC) used 3.2 vCPU-hours.", "A calculation may also rest on runs that weren't added for it."]}}